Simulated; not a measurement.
{"formula": "PdCu6Au", "space_group": "P-6m2", "property": "plasma frequency and Fermi velocity", "method": {"name": "r²SCAN", "program": "The DFT code and BoltzTraP2 26.3.1", "known_error": "In our tests on 28 metals, its plasma frequencies missed the measured ones by 13% in the median and were mostly too high, most of all in the magnets Fe and FeSn, at 1.7 and 2.6 times the measured."}, "notes": ["BoltzTraP2 interpolated the bands from 1040 irreducible k-points. The sums over the Fermi surface are at 300 K, without spin–orbit coupling. The plasma frequency is Drude's, unscreened. All electrons are taken to have one mean free path λ, which isn't calculated. Correlations that make electrons heavier are left out."], "structure": {"cell": {"a": 5.242, "c": 4.269}, "sites": [["Pd", "1a", 0, 0, 0], ["Cu", "3j", 0.506, 0.494, 0], ["Cu", "3k", 0.8303, 0.1697, 0.5], ["Au", "1d", "1/3", "2/3", 0.5]], "relaxed_in": "r²SCAN", "starting_structure": "a calculated one from the Alexandria database"}, "values": {"plasma_frequency_eV": 6.75, "rms_fermi_velocity_1e5_m_per_s": 8.95, "resistivity_times_mean_free_path_1e-16_ohm_m2": 10.1, "lowest_plasma_frequency_eV": 6.34, "highest_plasma_frequency_eV": 7.49, "resistivity_times_mean_free_path_along_best_axis_1e-16_ohm_m2": 8.56, "resistivity_times_mean_free_path_along_worst_axis_1e-16_ohm_m2": 11.1}, "ground_state": {"method": "r²SCAN", "program": "dft", "energy_above_hull_meV_per_atom": 16, "magnetic_order": "none"}, "notes_on_the_results": {"notes": ["The plasma frequency is 6.34 eV in the ab plane and 7.49 along c, with a root mean square of 6.75. On their own k-mesh, these sums have 0.28 states per eV and atom at the Fermi level.", "The resistivity times λ is 11.1 × 10⁻¹⁶ Ω m² in the ab plane and 8.56 along c, with a harmonic mean of 10.1.", "The remaining notes are on the crystal's structure and ground state.", "The crystal lies 16 meV per atom above another structure of this formula, one from Alexandria in space group P4/mmm."]}, "run_times": {"this_property": ["r²SCAN single point with band energies, 2 runs (8 atoms, 576 k-points): 26 s (bands at 72 k-points) and 37 s (bands at 168 k-points) on 4 vCPUs (AMD EPYC).", "r²SCAN single point with band energies, 6 runs (8 atoms, 576 k-points): from 21 s (bands at 432 k-points) to 29 s (bands at 320 k-points) on 16 vCPUs (Intel Xeon), summing to 2.3 min.", "BoltzTraP2, band interpolation and Boltzmann transport, 4 runs (8 atoms, 5 bands): from 7 s (72 irreducible k-points) to 15 s (1,040 irreducible k-points) on 4 vCPUs (AMD EPYC), summing to 40 s.", "Together these used 44 vCPU-minutes."]}}